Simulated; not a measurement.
{"material": "amorphous Ni₆₃Zr₃₇", "nominal_atomic_percent": {"Ni": 63.0, "Zr": 37.0}, "how_its_cells_were_made": "The learned potential PET-MAD-S 1.6 cooled 6 melts of about 100 atoms (starting temperature 1900 to 2100 K) at 15 to 16 K/ps, with its pressure corrected to DFT's, to 45% of their starting temperature, and then to 300 K in a few ps. VASP, in r²SCAN at one k-point, without spin, then relaxed each glass's atoms and volume at 0 K. So fast a quench leaves more disorder than a real glass has, and the composition may really crystallise or unmix.", "cell": "Number 1 of 6. One cell's values scatter about the glass's.", "atoms_in_the_cell": {"Ni": 63, "Zr": 37}, "structure": {"method": "A learned potential's quench, relaxed in r²SCAN by VASP.", "cubic_cell_side_angstrom": 11.393, "positions_angstrom": {"Ni": [[9.62, 6.68, 3.8], [9.91, 11.39, 4.77], [3.68, 1.49, 9.03], [9.88, 4.41, 7.18], [3.84, 4.78, 5.39], [8.29, 1.88, 1.54], [0.74, 8.22, 1.39], [8.54, 1.39, 9.08], [9.03, 3.66, 9.35], [0.54, 7.96, 3.95], [3.22, 0.22, 0.18], [1.45, 2.39, 8.79], [9.38, 5.9, 9.0], [4.95, 3.61, 9.6], [6.84, 8.96, 10.1], [9.87, 11.37, 0.88], [5.35, 7.73, 2.64], [10.27, 5.01, 11.21], [8.69, 6.56, 6.63], [6.48, 10.73, 6.48], [7.92, 9.97, 4.68], [0.12, 10.02, 11.34], [6.73, 3.17, 2.92], [0.4, 9.09, 8.6], [9.06, 9.17, 11.31], [0.8, 3.4, 6.53], [4.62, 8.19, 9.29], [0.5, 3.45, 1.38], [8.19, 2.75, 6.91], [0.61, 10.33, 4.59], [8.74, 0.2, 6.79], [11.3, 10.83, 6.94], [4.73, 3.21, 1.31], [1.85, 5.55, 7.01], [9.0, 8.27, 8.74], [7.61, 10.51, 8.53], [6.15, 5.94, 5.9], [4.75, 0.92, 6.1], [11.01, 6.98, 7.73], [4.41, 7.5, 4.93], [2.15, 6.0, 4.46], [1.8, 7.08, 9.02], [10.55, 4.08, 3.63], [5.25, 7.91, 0.23], [2.8, 0.5, 4.16], [5.59, 6.08, 9.57], [0.84, 1.02, 0.63], [6.93, 6.22, 1.69], [5.22, 10.32, 11.33], [5.95, 3.41, 5.87], [5.25, 1.47, 10.76], [2.81, 4.63, 2.13], [8.13, 11.21, 2.66], [2.81, 9.43, 4.4], [9.35, 7.16, 1.43], [9.99, 2.53, 5.29], [1.7, 5.94, 11.38], [3.05, 5.07, 9.37], [2.53, 1.97, 2.12], [0.62, 1.23, 5.24], [4.15, 9.65, 1.86], [2.7, 9.32, 8.37], [4.34, 9.24, 6.63]], "Zr": [[7.34, 7.54, 4.31], [4.43, 2.44, 4.07], [4.82, 10.64, 8.87], [10.64, 1.84, 7.66], [5.3, 0.71, 1.83], [2.88, 7.46, 2.61], [10.68, 1.49, 2.84], [0.45, 4.72, 9.09], [4.36, 5.6, 0.27], [7.46, 1.34, 4.69], [7.11, 9.14, 1.59], [4.08, 6.56, 7.39], [7.81, 6.69, 10.78], [11.17, 5.77, 5.49], [1.76, 10.64, 2.19], [10.27, 2.28, 11.04], [6.95, 3.41, 11.16], [1.54, 0.01, 9.7], [5.22, 5.25, 3.37], [3.46, 3.26, 7.29], [10.98, 7.5, 10.57], [5.19, 10.13, 4.34], [1.64, 8.24, 6.28], [2.66, 8.66, 10.99], [7.03, 4.79, 8.01], [6.74, 8.24, 7.46], [0.29, 5.86, 2.19], [8.87, 4.48, 1.85], [9.83, 8.91, 6.09], [6.29, 1.65, 7.99], [7.52, 0.13, 11.02], [9.97, 10.6, 9.28], [8.19, 4.49, 4.94], [1.63, 3.39, 4.13], [10.11, 9.38, 2.7], [2.43, 0.06, 6.64], [2.61, 2.97, 11.12]]}}, "density": {"method": "The volume that VASP's r²SCAN gave after the learned potential's quench.", "known_error": "Against 31 measured amorphous metals it was 3% high on average, and its root-mean-square error in a change was 9%.", "g_per_cm3": 7.94}, "resistivity": {"method": "Calculated by the Kubo–Greenwood formula, in r²SCAN without spin, by our plane-wave PAW DFT code, at 500 eV on a shifted 3×3×3 mesh. The formula's delta function is broadened to a half-width of 0.1 eV at 1/e of its height. The conductivity is averaged over the axes. The structure is VASP's relaxed one, with no thermal motion, so the temperature enters only by the Fermi function. Spin–orbit coupling, localisation beyond the cell, and a real sample's impurities, voids and surfaces are left out.", "known_error": "It narrowly missed our bar on 93 measured amorphous metals with under 40% of Mn, Fe and Co. It was about 10% low on average, and the root-mean-square error of the logarithm was 26% (32% among films), against 53% for one constant. By a split made afterwards, the 71 that are based on transition metals give 21% against 28%, with 83% of clearly different pairs in the right order, where our bar is 85%. All ten that measure over 300 µΩ cm came out at 0.4 to 0.7 of that. Only one of the 93 held nitrogen, and none was a boride or phosphide of an early transition metal.", "at_300_k_microohm_cm": 167.0, "at_other_broadenings_microohm_cm": {"0.05 eV": 178.0, "0.2 eV": 164.0, "0.4 eV": 162.0}, "notes_on_the_results": {"cautions": ["Among the checked alloys that were calculated at 100 to 200 µΩ cm, one constant did as well as this method (22%), so a small difference from another such alloy may not be real."]}}, "density_of_states": {"method": "Our sums over the same levels, in r²SCAN without spin, by our plane-wave PAW DFT code, each broadened by exp(−x²/s²) with s = 0.15 eV, and counting both spins.", "known_error": "It wasn't checked against measurements. A measured Sommerfeld coefficient is larger than the bare one, by the electrons' coupling to vibrations and spins.", "at_the_fermi_level_per_ev_and_atom": 0.71}, "run_times": ["r²SCAN ground state and Kubo–Greenwood sums in our DFT code (100 atoms): 270 s on 16 vCPUs (AMD EPYC)."]}